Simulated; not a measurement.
{"formula": "Mg2InSbN4", "space_group": "Pmn2_1", "property": "point defect", "of": {"defect": "Sb vacancy"}, "method": {"name": "r²SCAN supercell at one k-point, searched from several starting structures in PBEsol, corrected for its size, and set against HSE06's band edges", "program": "VASP 6.6.1, with our DFT code for the band edges and the permittivity, and pydefect 0.10.1 for the correction", "known_error": "This sort of defect wasn't checked systematically, but donors' levels deeper than 0.1 eV were 0.4 eV from measured ones on average, and anion vacancies' 0.6 eV; formation energies were 0.5 eV off for Schottky and Frenkel pairs, nearly all in halides, and a like calculation of neutral oxygen vacancies was 0.8 eV off."}, "notes": ["Charges from +3 to −5 were calculated, in a supercell of 64 atoms whose images lie 10.6 Å apart. There, at one mean-value k-point, away from Γ, VASP relaxed 70 defect structures with PBEsol, and then, with r²SCAN, the best at each charge that the defect held. A relaxation stops, often at its first step in the second functional, once it is predicted to gain under 4 meV more in the first or 8 meV in the second, and that gain is counted. One that runs out of steps may have up to 50 meV left. The size correction (after Kumagai and Oba) uses a static permittivity of 8.4 to 10.4 by axis.", "At a charge of −3 or above, the vacancy's holes can bond the anions around it in many ways. So further starting structures brought those anions together, or moved one towards the empty site. The most promising new structures, if any, were also relaxed in r²SCAN, and count where it finds them clearly lower. A still lower one isn't ruled out.", "The remaining notes are on the crystal's structure and ground state.", "The gap in r²SCAN is typically 20 to 30% too narrow, by our tests."], "caution": "Some of these results are doubtful; see the notes after them.", "values": {"host_band_gap_eV": 2.24, "stable_charges": [3, 2, 1, 0], "further_charges_may_be_stable": true, "transition_levels": [{"charges": "+3/+2", "above_valence_band_eV": 0.97, "below_conduction_band_eV": 1.27}, {"charges": "+2/+1", "above_valence_band_eV": 1.29, "below_conduction_band_eV": 0.95}, {"charges": "+1/0", "above_valence_band_eV": null, "below_conduction_band_eV": null}], "formation_energy_with_fermi_level_at_valence_band_top_eV": {"+3": 0.93, "+2": 1.9, "+1": 3.19, "0": null, "-1": 7.82}, "formation_energy_with_fermi_level_in_mid_gap_eV": 4.14, "growth_for_these_energies": {"chemical_potentials_from_elements_at_0_K_eV": {"Sb": -0.3}, "in_equilibrium_with": ["solid InSb from the Materials Project", "solid InN from the Materials Project"]}, "opposite_growth": {"chemical_potentials_from_elements_at_0_K_eV": {"Sb": -0.11}, "in_equilibrium_with": ["solid Mg₃N₂ from the Materials Project", "solid Mg₂SbN₃ from the Materials Project"], "adds_to_formation_energy_eV": 0.19}, "unpaired_electrons": {"+3": 0, "+2": 1, "+1": 0, "0": 1}, "capture_of_a_carrier": {"charge_before": 3, "captures": "electron", "zero_phonon_line_eV": 1.27, "relaxation_energy_eV": 0.72, "mean_phonon_energy_meV": 29, "huang_rhys_factor": 25.1, "classical_barrier_to_nonradiative_capture_eV": 0.1, "emission_peak_if_radiative_eV": 0.55, "emission_width_at_300_K_eV": 0.48}}, "structure": {"cell": {"a": 6.831, "b": 5.943, "c": 5.486}, "sites": [["Mg", "4b", 0.2492, 0.167, 0], ["In", "2a", 0, 0.3351, 0.4989], ["Sb", "2a", 0, 0.6701, 0.9952], ["N", "2a", 0, 0.349, 0.1022], ["N", "2a", 0, 0.6779, 0.632], ["N", "4b", 0.2355, 0.8337, 0.1177]], "relaxed_in": "r²SCAN", "starting_structure": "a calculated one from the Alexandria database"}, "ground_state": {"method": "r²SCAN", "program": "our DFT code", "energy_above_hull_meV_per_atom": 7, "magnetic_order": "none"}, "notes_on_the_results": {"notes": ["Aligned by the mean electrostatic potential, HSE06's valence-band top lies 0.54 eV below r²SCAN's, and its conduction-band bottom 0.16 eV above r²SCAN's, whose gap is 1.55 eV with the supercell's settings. These values leave out spin–orbit coupling, which hardly changes the ground state's gap. Unless it is said below, a deep level stays put while those edges move, so its depth changes by that edge's shift.", "It isn't known whether the defect can turn negative.", "At a charge of +1, one N atom nearby moves 2.7 Å, into the empty site, and then has 3 N at 1.35 to 1.42 Å. At a charge of +2, with one unpaired electron and 33% of the atoms' spin on one In, one N atom nearby moves 2.6 Å, into the empty site, and then has 3 N at 1.36 to 1.40 Å. At a charge of +3, one N atom nearby moves 2.6 Å, into the empty site, and then has 3 N at 1.35 to 1.40 Å. At a charge of 0 the defect has the localised electron. 36% of its orbital is on one N, with 30% in all on three more N and 7% on one In nearby. The first N's 2 bonds to In, of 2.95 to 3.04 Å, change by between −0.04 and +0.02 Å, and its 2 bonds to Mg, of 3.01 Å, hardly change.", "At a charge of −1 it or the atoms near it can rearrange, but the best such structure that was found misses being stable by 0.33 eV where it comes nearest: one N atom nearby moves 2.3 Å, into the empty site, and then has 2 N at 1.31 to 1.37 Å.", "By these energies the crystal can't form from N₂ at 1000 K and 1 bar (−1.03 eV for N), so, of the growths that its competing phases allow, the one that needs the least of that gas is taken, whether or not it is the best. These energies put the crystal 1 meV per atom above its competing phases of other formulas, which is within the functional's error, so it is taken as level with them, which narrows the chemical potentials' range or fixes them.", "At a charge of +3 the defect can capture an electron from the conduction-band bottom, which frees 1.27 eV. The atoms then move, by 4.8 amu^½ Å in mass-weighted distance, and give 0.72 eV to phonons, so the emission peaks at 0.55 eV. Of that relaxation, 0.12 eV is the correction for the cell's size, mostly for the ions' polarisation beyond it. The motion and its forces are only those within the cell. By the forces that set off that motion, the phonons' mean energy is 29 meV, and so the Huang–Rhys factor is 25. That makes the band 0.34 eV wide at half its height in the cold, and 0.48 eV at 300 K. The two states' parabolas cross 0.10 eV up, which is the classical barrier to capture without light. Any error in HSE06's gap passes into these energies. Stiff modes rule the phonons' mean energy, so the Huang–Rhys factor is a lower bound. In our tests in GaN, this method's emission peaks were 0.15 to 0.9 eV too low.", "At a charge of 0 the electron is loosely trapped. In our tests such ones came out up to 1.1 eV deeper than in HSE06, so that charge's energy and levels aren't settled.", "These numbers aren't settled, and are only for information. With the Fermi level at the valence-band top, the formation energy came out at 5.25 eV at a charge of 0. A localised carrier's energy is from an orbital of the distorted cell without it, and moves with its band edge from r²SCAN to HSE06. Counted from the valence-band top, the runs put the level (+1/0) at 2.06 eV.", "With the Fermi level at the valence-band top, the formation energy is 14.76 eV at a charge of −3, 18.52 eV at −4 and 22.79 eV at −5. By these runs those charges are never stable, and in a larger cell the defect may not keep them.", "At a charge of +1, +2 and +3 it has in effect become N on Sb's site beside a vacancy of N. No barrier to that change was calculated, so a plain vacancy may persist, with other levels. Only the nearest neighbours are listed, so longer bonds may be left out."]}, "run_times": {"this_property": ["Our DFT code, r²SCAN single point (16 atoms, 48 k-points): 11 s on 4 vCPUs (AMD EPYC).", "Our DFT code, HSE06 single point (16 atoms, 54 k-points): 61 s on 16 vCPUs (AMD EPYC).", "Our DFT code, r²SCAN single point with band energies (16 atoms, 108 k-points, bands at 4 k-points): 18 s on 4 vCPUs (AMD EPYC).", "Our DFT code, r²SCAN DFPT Γ-point phonons, permittivity and Born charges with their ground state (16 atoms, 72 k-points, 336-point k-mesh for the density and further k-points of its own for the field's response): 2.9 min on 16 vCPUs (AMD EPYC).", "pydefect, finite-size charge corrections, 88 runs: 2 to 4 s each on 4 vCPUs, summing to 3.2 min.", "Its runs, timed or not, include those on the perfect crystal, and any on an element, but not those behind its hull of competing phases."]}}